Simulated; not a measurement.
{"material": "amorphous In₅₀Hf₃₀Ga₂₀ oxide", "nominal_atomic_percent": {"Ga": 7.55, "Hf": 11.32, "In": 18.87, "O": 62.26}, "how_its_cells_were_made": "The learned potential PET-MAD-S 1.6 cooled 6 melts of about 98 atoms (starting temperature 3800 to 4500 K) at 87 to 250 K/ps, with its pressure corrected to DFT's, to 45% of their starting temperature, and then to 300 K in a few ps. VASP, in r²SCAN+rVV10 without spin, then relaxed each glass's atoms and volume at 0 K. Springs kept the hot anions from pairing. So fast a quench leaves more disorder than a real glass has, and the composition may really crystallise or unmix.", "cell": "Number 5 of 6. One cell's values scatter about the glass's.", "atoms_in_the_cell": {"Ga": 7, "Hf": 11, "In": 19, "O": 61}, "structure": {"method": "A learned potential's quench, last relaxed in r²SCAN+rVV10 by our DFT code.", "cubic_cell_side_angstrom": 10.849, "positions_angstrom": {"Ga": [[7.37, 5.57, 8.5], [9.6, 4.26, 10.07], [2.67, 10.67, 9.02], [9.41, 9.8, 7.07], [9.2, 0.97, 3.87], [4.73, 8.75, 10.16], [5.5, 7.73, 7.18]], "Hf": [[5.16, 2.6, 9.04], [10.27, 0.48, 9.81], [1.87, 3.2, 9.26], [8.01, 10.31, 1.03], [5.38, 4.85, 3.39], [0.49, 5.03, 6.83], [7.04, 2.66, 1.44], [6.92, 9.89, 4.85], [1.64, 8.9, 1.01], [0.67, 1.58, 6.22], [3.91, 4.93, 6.43]], "In": [[10.25, 8.91, 3.53], [9.19, 7.89, 10.09], [2.01, 0.42, 3.46], [8.66, 2.63, 7.62], [5.7, 5.77, 0.09], [1.55, 8.83, 6.5], [10.43, 2.72, 1.56], [4.14, 8.12, 3.99], [2.46, 6.93, 8.98], [3.73, 0.37, 6.2], [1.65, 3.71, 3.91], [8.77, 7.27, 6.26], [6.5, 2.3, 5.25], [3.56, 2.76, 1.56], [9.14, 4.35, 4.24], [4.92, 10.33, 1.8], [0.48, 5.87, 1.23], [7.33, 7.35, 2.69], [6.66, 10.67, 8.54]], "O": [[8.59, 3.75, 0.71], [6.23, 1.87, 10.55], [10.84, 4.57, 2.76], [3.81, 0.98, 2.52], [3.34, 8.91, 2.24], [4.26, 7.01, 10.21], [7.48, 5.42, 3.5], [10.01, 0.6, 7.56], [10.45, 9.03, 5.68], [5.24, 3.95, 5.41], [6.79, 0.69, 1.98], [9.53, 8.2, 8.04], [1.56, 5.08, 8.71], [6.96, 6.56, 7.01], [1.2, 6.91, 7.09], [4.29, 0.67, 8.34], [1.38, 1.09, 9.65], [5.53, 6.53, 2.08], [9.49, 2.38, 9.45], [2.77, 9.62, 4.94], [8.1, 3.47, 5.88], [2.11, 4.8, 5.66], [3.58, 3.42, 7.85], [5.45, 0.5, 5.18], [1.85, 0.17, 7.15], [1.73, 7.1, 0.13], [3.39, 4.29, 2.91], [0.56, 3.76, 10.81], [8.52, 8.34, 1.26], [5.5, 4.03, 1.23], [3.53, 2.86, 10.38], [8.71, 10.25, 3.05], [0.08, 9.46, 10.46], [9.94, 6.03, 10.59], [2.57, 8.93, 8.34], [6.68, 1.79, 7.76], [6.03, 4.43, 9.06], [3.26, 9.88, 10.68], [6.01, 9.09, 3.17], [7.31, 6.72, 9.93], [6.09, 9.61, 0.24], [8.39, 10.28, 9.74], [4.13, 6.57, 7.5], [0.54, 7.61, 2.39], [7.6, 9.63, 6.82], [10.84, 0.66, 4.57], [4.4, 6.2, 4.68], [5.38, 8.73, 5.67], [8.24, 8.16, 4.45], [9.54, 0.87, 0.8], [0.01, 3.34, 5.26], [2.43, 1.79, 5.12], [6.2, 2.96, 3.28], [0.74, 10.14, 2.34], [9.04, 4.74, 8.3], [0.61, 3.02, 7.65], [9.96, 5.8, 5.57], [8.01, 0.76, 5.22], [5.51, 8.98, 8.52], [1.48, 2.24, 2.35], [8.88, 2.53, 3.0]]}}, "density": {"method": "The volume that VASP's r²SCAN+rVV10 gave after the learned potential's quench.", "known_error": "It was 4% from the measured density (root mean square) in 45 oxide glasses and dense films.", "g_per_cm3": 7.29}, "thermal_conductivity": {"method": "Calculated by the harmonic theory of Allen and Feldman, in r²SCAN+rVV10 without spin, by our plane-wave PAW DFT code. That relaxed the cell's atoms again at its volume, to 0.003 eV/Å, and found its force constants by perturbation theory, at 500 eV and Γ. They were interpolated to 4×4×4 wavevectors, with the long-ranged forces of the Born charges. A mode's diffusivity sums its couplings to the others by the heat flux, and we gave that sum's delta function a Gaussian's standard deviation of 1 meV, which is four spacings of the lower half of the modes. The modes have Bose–Einstein statistics, and the structure is frozen at every temperature. Anharmonicity, the long free paths of sound waves, any electrons' heat and a film's interfaces are left out.", "known_error": "It usually reads low, and it failed its check on films. For about 55 bulk oxide glasses at room temperature, it gave a median 0.8 of the measured value, and 0.65 to 1.1 for eight in ten. About a quarter of those were measured as diffusivities, which we multiplied by our own heat capacities. For 19 oxide and nitride films the median was 0.8 too, but that range was 0.5 to 1.6, and it predicted the changes between one laboratory's films no better than assuming none. In–Zn and In–Ga–Zn oxides read 0.45 to 0.75, and no oxide of Hf or Zr could be checked. Other temperatures are nearly unchecked, and the cold values can be much lower still, as Si₃N₄'s was at 100 K.", "at_300_k_w_per_m_k": 0.756, "along_x_y_and_z_at_300_k_w_per_m_k": [0.746, 0.765, 0.758], "by_temperature_w_per_m_k": {"100 K": 0.421, "150 K": 0.551, "200 K": 0.644, "250 K": 0.71, "300 K": 0.756, "400 K": 0.814, "500 K": 0.845, "600 K": 0.864}}, "dielectric_response": {"method": "Perturbation theory in r²SCAN+rVV10 by our DFT code, on a shifted 2×2×2 mesh, with the ions' part from the harmonic modes at Γ. One soft mode can dominate that part in a cell.", "known_error": "These weren't themselves checked against measurements. In 356 oxide cells both constants were a median 2% above those of a method in VASP, whose static constant erred by about 25% against measured oxides. That one was 1.6 to 1.8 times too high for five of nine films with much La or Zr, and only 0.4 to 0.6 of the four highest measured constants, those of Nb₂O₅, SrTa₂O₆, LaLuO₃ and a bismuth borate.", "electronic_dielectric_constant": 4.18, "static_dielectric_constant": 16.1, "mean_born_charges_e": {"Ga": 2.97, "Hf": 4.87, "In": 3.31, "O": -2.25}}, "notes_on_the_results": {"remarks": ["1 of the 6 melts showed Bragg peaks at first, and ended amorphous only when cooled again, faster."]}, "run_times": ["r²SCAN+rVV10 relaxation, perturbation theory with a field and Allen–Feldman sums in our DFT code (98 atoms): 664 s on 16 vCPUs (AMD EPYC)."]}